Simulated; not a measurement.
{"formula": "ScRh6P4", "space_group": "P-6", "property": "dilute substitutional solute", "of": {"solute": "Fe"}, "method": {"name": "r²SCAN supercell, relaxed in a fixed cell and corrected for its strain", "program": "dft", "known_error": "In pure non-magnetic metals, plain r²SCAN missed 22 measured heats of solution by 0.13 eV on average and up to 0.5, 32 changes of volume by 0.6 Å³ and up to 3.8, with transition metals' the worst, and 18 bindings with a vacancy by 0.07 eV and up to 0.2, and all three heats at saturation were 0.3 to 0.7 eV too high; no compound was checked."}, "notes": ["One atom of Fe took the place of one of Rh or Sc or P in a supercell of 66 atoms that repeats every 10.1 Å, and the atoms were relaxed in the fixed cell. Each of five unlike sites was calculated.", "An element's sites are numbered in the order in which the structure lists them."], "caution": "Some of these results are doubtful; see the notes after them.", "values": {"replaces": "Rh", "site": ["Rh", "3k", 0.1738, 0.7842, 0.5], "heat_of_solution_from_its_element_eV": -0.15, "chemical_potential_of_the_replaced_atom_for_that_heat_from_its_element_eV": -0.95, "heat_of_solution_at_saturation_eV": 0.02, "change_of_volume_Å3_per_solute_atom": -3.5, "solute_moment_μB": 1.6}, "structure": {"cell": {"a": 6.949, "c": 3.683}, "sites": [["Sc", "1a", 0, 0, 0], ["Rh", "3j", 0.4947, 0.066, 0], ["Rh", "3k", 0.1738, 0.7842, 0.5], ["P", "1c", "1/3", "2/3", 0], ["P", "3k", 0.3649, 0.1703, 0.5]], "relaxed_in": "r²SCAN", "starting_structure": "a calculated one from the Materials Project"}, "ground_state": {"method": "r²SCAN", "program": "dft", "energy_above_hull_meV_per_atom": 46, "magnetic_order": "none"}, "notes_on_the_results": {"notes": ["Its heat of solution on Rh2 is −0.15 eV, counted from ferromagnetic bcc Fe (space group Im-3m), so dissolving it gives off heat. By these energies the host lies above a mixture of other phases, and so can't grow in equilibrium. The conditions that those would set stand in for its growth, and of them the one that favours the solute most is taken, with a chemical potential, counted from the element at 0 K, of −0.95 eV for Rh, in equilibrium with solid Rh₂P from the Materials Project and solid RhP₂ from the Materials Project. The heat would be −0.11 eV on Rh1, 0.99 eV on Sc, 1.37 eV on P2 and 1.48 eV on P1, in the growth that favours each. So those differences needn't be site preferences. The Fe prefers the site of Rh2 to that of Sc by 1.14 eV where the host is grown poorest in Rh or Sc, and the site of Rh2 to that of Sc by 1.29 eV where it is poorest in P. At saturation the heat on Rh2 is 0.02 eV, with chemical potentials, counted from the elements at 0 K, of −0.08 eV for Fe and −0.86 eV for Rh, in equilibrium with solid Rh₂P from the Materials Project, solid FeP from the Materials Project and solid Fe₃P from the Materials Project. With little or no cost even then, it may dissolve far beyond the dilute limit, or form a compound that isn't listed. The host lies 46 meV per atom above its competing phases of other formulas, and is taken as level with them for the chemical potentials, which is a convention: setting them by the host and some of those phases could move a heat by many times that much. r²SCAN puts the magnetic metal Fe too low in energy beside many of its compounds, so a heat that is counted from it may be some tenths of an eV too high, above all where the solute loses its moment.", "With the Fe on Rh2, relaxing moves the nearest atoms: 4 P by 0.09 Å inwards on average. The Fe ends 0.07 Å off the site, and as nearest neighbours has 4 P at 2.17 to 2.38 Å. By the cell's stress and the host's bulk modulus, each atom of Fe would shrink the crystal by 3.5 Å³, or 25% of a mean atom's volume. The Fe has a moment of 1.65 μB. A real solute's may fluctuate or be screened, which this calculation can't show, and its size and heat depend on it. The cell has a net moment of 1.37 μB, along the solute's.", "On Rh1 the Fe would change the volume by −2.5 Å³, has a moment of 2.13 μB, and has 5 P at 2.27 to 2.78 Å and 3 Rh at 2.73 to 2.77 Å. On Sc it would change the volume by −2.9 Å³, has a moment of 3.30 μB, and has 6 P at 2.78 to 2.88 Å and 9 Rh at 2.93 to 3.29 Å. On P2 it would change the volume by +0.5 Å³, has a moment of 3.27 μB, and has 6 Rh at 2.43 to 2.58 Å and 2 P at 2.70 to 2.73 Å. On P1 it would change the volume by +3.9 Å³, has a moment of 3.60 μB, and has 9 Rh at 2.53 Å.", "No site between the atoms was calculated. Each cell was relaxed again after the Fe had been pushed 0.3 Å off its place, so that no symmetry could hold it. That lowered the cell's energy by 0.36 eV for the lone Fe on Sc, and the results above are for that form. A lower form may still have been missed. Zero-point motion and the entropy of vibrations are left out.", "The remaining notes are on the crystal's structure and ground state.", "Learned potentials relaxed some other structures of this formula and put them higher, and DFT didn't calculate them, so one may still be lower."]}, "run_times": {"this_property": ["Choice of a supercell: 2 s on 16 vCPUs (AMD EPYC).", "r²SCAN single point, 15 runs: from 22 s (11 atoms, 972 k-points) to 24 min (66 atoms, 162 k-points, spin-polarised) on 16 vCPUs, summing to 92 min.", "r²SCAN relaxation in a fixed cell, 21 runs (66 atoms, 3×3×3 k-mesh): from 35 s (4 steps) to 17 min (spin-polarised, 11 steps) on 16 vCPUs, summing to 96 min.", "Together these used 50 vCPU-hours.", "Its runs, timed or not, include those on the perfect crystal, but not any shared ones behind its elements' energies and its competing phases."]}}